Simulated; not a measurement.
{"formula": "HfIrSb", "space_group": "F-43m", "property": "Seebeck coefficient against doping and temperature", "of": {"carriers": "electrons"}, "method": {"name": "Boltzmann equation at a constant relaxation time, on HSE06's bands with spin–orbit coupling, as our own script fitted them to its levels and r²SCAN's", "program": "The DFT code and BoltzTraP2 26.3.1", "known_error": "In our only tests with gaps over 1 eV in r²SCAN, on three oxides and TiCoSb, whose gaps reach 2.2 eV, it fell short of all 14 measured coefficients, typically by a third."}, "notes": ["BoltzTraP2 interpolated the bands from 102 k-points that symmetry leaves distinct, and misses further points near the edges by about 2 meV.", "In an intermetallic compound of a transition metal, HSE06 can make the gap far too wide.", "Each mass is that of one parabolic band with as many electrons and the same conductivity or Seebeck coefficient.", "While one sign of carrier conducts, the coefficient depends on how the relaxation time changes with energy, and not on its length. The second set of values has scattering in proportion to the density of states, which in doped crystals missed measurements by more, nearly always falling short, and sometimes had the wrong sign.", "Doping only moves the Fermi level in the static crystal's bands, which is crude at 10²¹ per cm³. Phonon drag and polarons are left out, and whether the crystal can be so doped or so heated isn't calculated.", "The remaining notes are on the crystal's structure and ground state.", "The gap in r²SCAN is typically 20 to 30% too narrow, by our tests.", "With spin–orbit coupling a gap in r²SCAN is usually too narrow, so it needn't be nearer the real one than the gap without."], "caution": "Some of these results are doubtful; see the notes after them.", "values": {"net_doping_per_cm3": [1e+18, 1e+19, 1e+20, 1e+21], "seebeck_coefficient_microvolt_per_K": {"300 K": [-333, -154, -52, -69], "600 K": [-439, -249, -113, -122], "900 K": [-538, -346, -198, -164]}, "seebeck_coefficient_with_scattering_by_density_of_states_microvolt_per_K": {"300 K": [-271, -99, -13, 78], "600 K": [-364, -175, -37, 51], "900 K": [-432, -238, -75, 27]}, "conductivity_over_relaxation_time_1e18_per_ohm_m_s": {"300 K": [0.087, 0.81, 5.7, 30], "600 K": [0.071, 0.68, 5.3, 29], "900 K": [0.056, 0.54, 4.5, 28]}, "undoped_seebeck_coefficient_microvolt_per_K": {"900 K": -73}, "undoped_seebeck_coefficient_with_scattering_by_density_of_states_microvolt_per_K": {"900 K": -632}, "undoped_conductivity_over_relaxation_time_1e18_per_ohm_m_s": {"900 K": 0.00038}, "undoped_carriers_of_each_sign_per_cm3": {"900 K": 3800000000000000.0}, "fermi_level_above_the_conduction_band_bottom_eV": {"300 K": [-0.03, 0.04, 0.21, 0.48], "600 K": [-0.13, 0.0, 0.18, 0.45], "900 K": [-0.27, -0.09, 0.13, 0.4]}, "conductivity_mass_in_electron_masses": {"300 K": [0.32, 0.35, 0.5, 0.94], "600 K": [0.4, 0.41, 0.53, 0.96], "900 K": [0.5, 0.52, 0.63, 1.0]}, "seebeck_mass_in_electron_masses": {"300 K": [0.28, 0.29, 0.38, 2.4], "600 K": [0.33, 0.34, 0.45, 2.3], "900 K": [0.47, 0.49, 0.68, 2.3]}, "highest_power_factor_over_relaxation_time_1e10_W_per_m_K2_s": {"300 K": 14, "600 K": 43, "900 K": 74}, "doping_at_that_power_factor_per_cm3": {"300 K": 1e+21, "600 K": 1e+21, "900 K": 1e+21}, "seebeck_coefficient_at_that_power_factor_microvolt_per_K": {"300 K": -69, "600 K": -122, "900 K": -164}, "with_a_coefficient_of_at_least_100_microvolt_per_K": {"highest_power_factor_over_relaxation_time_1e10_W_per_m_K2_s": {"300 K": 1.9}, "doping_at_that_power_factor_per_cm3": {"300 K": 1e+19}, "seebeck_coefficient_at_that_power_factor_microvolt_per_K": {"300 K": -135}}, "gap_of_these_bands_eV": 1.52}, "structure": {"cell": {"a": 6.299}, "sites": [["Hf", "4a", 0, 0, 0], ["Ir", "4c", 0.25, 0.25, 0.25], ["Sb", "4b", 0.5, 0.5, 0.5]], "relaxed_in": "r²SCAN", "starting_structure": "a calculated one from the Open Quantum Materials Database"}, "ground_state": {"method": "r²SCAN", "program": "dft", "energy_above_hull_meV_per_atom": 0, "magnetic_order": "none"}, "notes_on_the_results": {"notes": ["The bands are r²SCAN's, corrected by a fit to HSE06's own levels at 51 k-points. Near the edges the fit misses a point that is left out of it by about 1 meV, on average.", "The bands have a gap of 1.52 eV, against a gap of 1.17 eV in r²SCAN with spin–orbit coupling.", "Within 0.3 eV of their bottom, the conduction bands have minima at Γ (one valley).", "The undoped values hang on the gap, and the coefficient above all on the assumption that electrons and holes have the same relaxation time. At 900 K they hold only for a perfect crystal, since a real one's defects can outnumber so few carriers. At 900 K the coefficient can be tens of μV/K off, since the sums count no state over 18 kT from the Fermi level. At 300 and 600 K the gap is too wide for the sums to give them.", "The highest power factor is sought among the dopings of 10¹⁷ to 10²¹ per cm³ that give the coefficient the carriers' own sign, and leave the Fermi level within 0.5 eV of the gap. At 300, 600 and 900 K it is still rising at one of those limits. At 300 K its coefficient is under 100 μV/K in size, so the carriers' own conduction of heat would leave a poor thermoelectric."]}, "run_times": {"this_property": ["r²SCAN+SOC single point with band energies, 6 runs (3 atoms, 5×5×5 k-mesh): from 6 s (bands at 4 k-points) to 15 s (bands at 62 k-points) on 4 vCPUs (AMD EPYC), summing to 55 s.", "Gaussian-process model of a hybrid's correction to the bands, 3 runs: 1 s each on 4 vCPUs, summing to 3 s.", "HSE06+SOC single point with band energies, 2 runs (3 atoms, 5×5×5 k-mesh, light settings): 34 s (bands at 23 k-points) and 37 s (bands at 18 k-points) on 16 vCPUs (AMD EPYC).", "BoltzTraP2, band interpolation and Boltzmann transport (3 atoms, 10 bands, 102 irreducible k-points): 18 s on 4 vCPUs (Intel Xeon).", "BoltzTraP2, band interpolation and search for valleys (3 atoms, 10 bands, 102 irreducible k-points): 21 s on 4 vCPUs (AMD EPYC).", "Together these used 25 vCPU-minutes."]}}